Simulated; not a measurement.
{"formula": "KNaGdTaO5", "space_group": "P4/nmm", "property": "dielectric response", "method": {"name": "r²SCAN finite displacements for the vibrations and the Born charges, by forces and Berry phases, and HSE06 perturbation theory for the electronic permittivity, at 0 K, in its magnetic order", "program": "dft", "known_error": "In our tests of this method on magnetic insulators in which HSE06 gave a value, most of them with a U, the electronic permittivity was typically 5% from the measured one (12 crystals, whose mean errors reached 10%), and the static one typically 7% (15, many measured at room temperature, whose mean errors reached 21%)."}, "notes": ["Perturbation theory here doesn't take r²SCAN with spin, so the electronic permittivity is HSE06's, on the same structure.", "The indices and the reflectance, at normal incidence, hold well below the gap and above the vibrations, and the polarisability is by Clausius and Mossotti's relation. A single permittivity is a mean over directions, and the single index and the reflectance follow from the mean electronic permittivity. The principal indices are listed lowest first, and the birefringence is their spread.", "Tensors have x along a and y in the plane of a and b, and a Born tensor is that of the atom at its site's listed position, with a row for each direction of the field. An element's sites are numbered in the structure's order.", "The listed frequencies are harmonic, at Γ and transverse, with each degenerate set given once. Stability away from Γ wasn't calculated.", "The values leave out spin–orbit coupling.", "The remaining notes are on the crystal's structure and ground state.", "In a wide-gap oxide of Ti, V, Nb, Ta, Mo or W, the gap in r²SCAN is typically 0 to 15% below the measured edge of absorption, by our tests.", "r²SCAN can choose the wrong magnetic order, or give one to a crystal that really has none."], "caution": "The crystal's structure or ground state is in some doubt; see the notes after the results.", "values": {"static_permittivity": 13.1, "electronic_permittivity": 3.16, "ionic_permittivity": 9.89, "refractive_index": 1.78, "principal_refractive_indices": [1.746, 1.793, 1.793], "birefringence": 0.047, "reflectance_below_the_gap": 0.078, "electronic_polarisability_Å3_per_formula_unit": 13.2, "static_permittivity_tensor": [[13.1, 0, 0], [0, 13.1, 0], [0, 0, 12.9]], "electronic_permittivity_tensor": [[3.21, 0, 0], [0, 3.21, 0], [0, 0, 3.05]], "born_charges_e": [{"site": "K", "mean": 1.22, "tensor": [[1.17, 0, 0], [0, 1.17, 0], [0, 0, 1.31]]}, {"site": "Na", "mean": 1.18}, {"site": "Gd", "mean": 3.77, "tensor": [[4.02, 0, 0], [0, 4.02, 0], [0, 0, 3.27]]}, {"site": "Ta", "mean": 4.24, "tensor": [[4.7, 0, 0], [0, 4.7, 0], [0, 0, 3.34]]}, {"site": "O1", "mean": -1.79, "tensor": [[-1.12, 0, 0], [0, -1.12, 0], [0, 0, -3.14]]}, {"site": "O2", "mean": -2.15, "tensor": [[-2.49, -0.23, -0.62], [-0.23, -2.49, -0.62], [-0.31, -0.31, -1.49]]}], "infrared_active_frequencies_cm-1": [79, 104, 140, 169, 180, 241, 257, 285, 331, 385, 601, 729, 820], "permittivity_that_each_adds": [2.43, 0.02, 2.93, 0.48, 0.18, 0.12, 0.23, 0.34, 2.15, 0.4, 0.45, 0.14, 0.03], "other_optical_frequencies_cm-1": [69, 80, 103, 108, 129, 135, 148, 157, 203, 210, 235, 276, 285, 360, 369, 445, 481, 542, 553, 573, 610, 748, 816], "highest_polar_longitudinal_frequency_cm-1": 845}, "structure": {"origin_choice": 2, "cell": {"a": 5.666, "c": 8.215}, "sites": [["K", "2a", 0.75, 0.25, 0], ["Na", "2c", 0.25, 0.25, 0.2413], ["Gd", "2b", 0.75, 0.25, 0.5], ["Ta", "2c", 0.25, 0.25, 0.7394], ["O", "2c", 0.25, 0.25, 0.9641], ["O", "8j", 0.018, 0.018, 0.6677]], "relaxed_in": "r²SCAN", "starting_structure": "a calculated one from the Materials Project"}, "ground_state": {"method": "r²SCAN", "program": "dft", "energy_above_hull_meV_per_atom": 0, "magnetic_order": "ferromagnetic", "kind_of_order_is_decided_in_this_method": false}, "notes_on_the_results": {"notes": ["Of the 9.89 that the ions add to the mean permittivity, 2.93 comes from the vibration at 140 cm⁻¹ (kinetic energy 34% Gd, 28% Ta, 25% K and 12% O), 2.43 from that at 79 cm⁻¹ (88% K) and 2.15 from that at 331 cm⁻¹ (80% O and 20% Ta). The polar vibrations' mean frequency, weighted by what each adds and taken over inverse squares, is 129 cm⁻¹.", "The lowest optical vibration's kinetic energy is 87% K and 13% Gd, and the highest one's 98% O.", "The structure's symmetry forbids piezoelectricity.", "For comparison, the crystal was relaxed again and calculated wholly in PBEsol. Its volume there is 0.8% smaller. Its gap on the k-mesh is then 2.85 eV. That gives a mean electronic permittivity of 3.58 and a static one of 14.6, with the lowest vibration at 66 cm⁻¹. That relaxation, and any run in PBEsol with phonons or Berry phases, count in this record's times, but not in its values.", "The remaining notes are on the crystal's structure and ground state.", "The magnetic order is undecided, since the lowest states are too close to rank with confidence.", "The gap depends on the order: in r²SCAN and on the same k-points, another state, with opposed spins and no net moment, has a gap that is 0.31 eV wider."]}, "run_times": {"this_property": ["r²SCAN finite-difference Γ-point phonons with their ground state (18 atoms, 36 k-points, spin-polarised): 89 s on 16 vCPUs (AMD EPYC).", "r²SCAN single point with Berry-phase polarisation, 16 runs (18 atoms, 48 k-points, spin-polarised): 18 to 57 s each on 4 vCPUs, summing to 11 min.", "r²SCAN single point with Berry-phase polarisation, 2 runs (18 atoms, 48 k-points, spin-polarised): 13 to 23 s each on 16 vCPUs.", "HSE06 single point (18 atoms, 18 k-points, spin-polarised): 30 s on 16 vCPUs (Intel Xeon).", "HSE06 DFPT permittivity and Born charges with their ground state (18 atoms, 18 k-points, further k-points of its own for the field's response, spin-polarised): 5.7 min on 32 vCPUs (Intel Xeon).", "PBEsol single point, 2 runs (18 atoms, spin-polarised): 13 s (36 k-points) and 21 s (150 k-points) on 4 vCPUs (AMD EPYC).", "PBEsol relaxation (18 atoms, 36 k-points, spin-polarised, 7 steps): 25 s on 4 vCPUs (AMD EPYC).", "PBEsol single point with band energies, 2 runs (18 atoms, 150 k-points, spin-polarised): 8 s (bands at 21 k-points) and 13 s (bands at 44 k-points) on 16 vCPUs (AMD EPYC).", "PBEsol DFPT Γ-point phonons, permittivity and Born charges with their ground state (18 atoms, 36 k-points, further k-points of its own for the field's response, spin-polarised): 51 s on 16 vCPUs (AMD EPYC).", "Together these used 4.8 vCPU-hours."]}}